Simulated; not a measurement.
{"formula": "Nb2C", "space_group": "P-3m1", "property": "Raman spectrum", "method": {"name": "harmonic modes at Γ, from force constants by perturbation theory in r²SCAN", "program": "The DFT code, with our own scripts for the modes and their symmetries", "known_error": "In our tests on 8 metals, half of 23 measured Raman lines were met within 2.1%, but three were 13 to 15% off."}, "notes": ["The lines' areas aren't calculated.", "The k-points can move a metal's low modes far: in our tests a denser mesh raised one by half in one metal, and made a large imaginary one real in another.", "The remaining notes are on the crystal's structure and ground state.", "A real form can lie above another if it is made at high pressure or temperature. DFT can also misrank two forms, as r²SCAN puts rutile above anatase, and hcp Co above bcc."], "caution": "Some of these results are doubtful; see the notes after them.", "values": {"lines_allowed_by_symmetry": 2, "strongest_line_cm-1": null, "strongest_line_percent_of_area": null, "strongest_line_efficiency_1e-9_per_cm_per_sr": null, "total_efficiency_1e-9_per_cm_per_sr": null, "lines": [{"frequency_cm-1": 158, "symmetry": "Eg", "kinetic_energy_and_motion": "Nb 100%"}, {"frequency_cm-1": 290, "symmetry": "A1g", "kinetic_energy_and_motion": "Nb 100%"}], "optical_modes_by_where_symmetry_allows_them": {"Raman": "A1g + Eg", "infrared": "A2u + Eu"}}, "structure": {"cell": {"a": 3.133, "c": 4.983}, "sites": [["Nb", "2d", "1/3", "2/3", 0.2504], ["C", "1a", 0, 0, 0]], "relaxed_in": "r²SCAN", "starting_structure": "a calculated one from the Materials Project"}, "ground_state": {"method": "r²SCAN", "program": "dft", "energy_above_hull_meV_per_atom": 11, "magnetic_order": "none"}, "notes_on_the_results": {"notes": ["In r²SCAN the crystal has no gap, so any laser would be in resonance.", "A separate calculation of its harmonic spectrum, by frozen waves, found no imaginary mode at its own wavevectors.", "The remaining notes are on the crystal's structure and ground state.", "The crystal lies 11 meV per atom above another structure of this formula, one from the Materials Project in space group Pnma."]}, "run_times": {"this_property": ["r²SCAN DFPT Γ-point phonons with their ground state (3 atoms, 5,616 k-points): 92 s on 16 vCPUs (AMD EPYC)."]}}